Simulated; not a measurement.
{"formula": "Be2SnGeP4", "space_group": "I-4", "property": "point defect", "of": {"defect": "Sn vacancy"}, "method": {"name": "HSE06 supercell at one k-point, with the atoms held where r²SCAN left them after a search in PBEsol, and corrected for its size", "program": "VASP 6.6.1, with our DFT code for the band gap and the permittivities, and pydefect 0.10.1 for the correction"}, "notes": ["Charges from +2 to −4 were calculated, in a supercell of 48 atoms whose images lie 9.9 Å apart. There, at one mean-value k-point, away from Γ, VASP relaxed 47 defect structures with PBEsol, and then, with r²SCAN, the best at each charge that the defect held. A relaxation stops, often at its first step in the second functional, once it is predicted to gain under 4 meV more in the first or 8 meV in the second, and that gain is counted. One that runs out of steps may have up to 50 meV left. The size correction (after Kumagai and Oba) uses a static permittivity of 11.3 to 11.4 by axis.", "The remaining notes are on the crystal's structure and ground state.", "The gap in r²SCAN is typically 20 to 30% too narrow, by our tests."], "caution": "Some of these results are doubtful; see the notes after them.", "structure": {"cell": {"a": 5.298, "c": 10.646}, "sites": [["Be", "2a", 0, 0, 0], ["Be", "2c", 0, 0.5, 0.25], ["Sn", "2b", 0, 0, 0.5], ["Ge", "2d", 0, 0.5, 0.75], ["P", "8g", 0.2121, 0.235, 0.1302]], "relaxed_in": "r²SCAN", "starting_structure": "a calculated one from the Open Quantum Materials Database"}, "values": {"host_band_gap_eV": 1.63, "stable_charges": [2, 1, 0], "transition_levels": [{"charges": "+2/+1", "above_valence_band_eV": 0.06, "below_conduction_band_eV": 1.57}, {"charges": "+1/0", "above_valence_band_eV": null, "below_conduction_band_eV": null}]}, "ground_state": {"method": "r²SCAN", "program": "our DFT code", "energy_above_hull_meV_per_atom": 15, "magnetic_order": "none"}, "notes_on_the_results": {"notes": ["VASP then ran HSE06 on three of the defect's structures and on the perfect cell, with the atoms held. Those are the states that were stable in r²SCAN or might become so. The valence-band top is the perfect cell's highest level, moved by r²SCAN's step from its k-point to the true top, and the gap of 1.6 eV is HSE06's by our DFT code. These values leave out spin–orbit coupling, which narrows the ground state's gap by 0.03 eV.", "A hybrid can put a charge's structures and spins in another order than r²SCAN does, and tends to favour bonds between anions. So any other one that r²SCAN had relaxed was to be repeated too, if by r²SCAN's differences of energy it would come within 0.2 eV of being stable in HSE06, within 0.5 eV at a charge that HSE06 hadn't yet run, or within 0.8 eV where it has more such bonds than r²SCAN's choice. That added one run, at a charge of −2, but that changes none of the stable states.", "As the Fermi level rises through the gap, the defect's charge goes from +2 to +1, then 0. (+2/+1) lies 0.06 eV above the valence-band top and 1.57 eV below the conduction-band bottom. No negative state was found to be stable in the gap.", "At a charge of 0, one P atom nearby moves 2.5 Å, into the empty site, and then has 3 P at 2.25 Å. At a charge of +1, with one unpaired electron and 51% of the atoms' spin on one Ge, one P atom nearby moves 2.4 Å, into the empty site, and then has 3 P at 2.25 Å. At a charge of +2, one P atom nearby moves 2.4 Å, into the empty site, and then has 3 P at 2.25 Å.", "At a charge of −2 or above, the vacancy's holes can bond the anions around it in many ways. So further starting structures brought those anions together, or moved one towards the empty site. The most promising new structures, if any, were also relaxed in r²SCAN, and count where it finds them clearly lower. A still lower one isn't ruled out. That near the valence-band top, and at so high a charge, (+2/+1) may not lie in the gap at all, given the error of the correction for the cell's size.", "At a charge of 0, +1 and +2 it has in effect become P on Sn's site beside a vacancy of P. No barrier to that change was calculated, so a plain vacancy may persist, with other levels. Only the nearest neighbours are listed, so longer bonds may be left out.", "Separate calculations, on this crystal or similar ones, suggest that, at a charge of 0, −2, −3 or −4, the vacancy may have a lower structure than this search found. So the values that this is estimated to change most aren't given, and others may be off by some tenths of an eV. The other values and notes are for the structures that were found, which may persist behind a barrier that wasn't calculated."], "on_the_method": {"known_error": "This sort of defect wasn't checked systematically, but donors' levels deeper than 0.1 eV were 0.3 eV from measured ones on average, and anion vacancies' 0.5 eV."}}, "run_times": {"this_property": ["Our DFT code, r²SCAN single point (8 atoms, 75 k-points): 8 s on 4 vCPUs (Intel Xeon Platinum 8259CL).", "Our DFT code, HSE06 single point with band energies, 2 runs (8 atoms, 5×5×5 k-mesh): 53 s (bands at 1 k-point) and 65 s (bands at 3 k-points) on 16 vCPUs (Intel Xeon).", "Our DFT code, r²SCAN single point with band energies (8 atoms, 128 k-points, bands at 4 k-points): 6 s on 4 vCPUs (AMD EPYC).", "Our DFT code, r²SCAN DFPT Γ-point phonons, permittivity and Born charges with their ground state (8 atoms, 144 k-points, further k-points of its own for the field's response): 26 s on 16 vCPUs (AMD EPYC).", "pydefect, finite-size charge corrections, 45 runs: 2 to 3 s each on 4 vCPUs, summing to 1.7 min.", "Its runs, timed or not, include those on the perfect crystal, and the semilocal search for the defect's structures."]}}